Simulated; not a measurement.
{"formula": "BAs", "space_group": "F-43m", "property": "the optical frequencies, with the atoms that move in each", "method": {"name": "lattice dynamics at Γ, starting from the crystal as relaxed in r²SCANh", "program": "our DFT code", "run_in": "r²SCANh", "as_run": ["Our DFT code calculated the vibrations at Γ by perturbation theory in r²SCANh, for the relaxed crystal."], "in_general": "The harmonic frequencies at the zone centre of the primitive cell are calculated in the ground state's own method and magnetic order, for a metal or an insulator. They leave out the longitudinal shift, anharmonicity and the rest of the zone, so they can't show that a crystal is stable. Against 15 or more crystals' measurements, r²SCAN's and HSE06's highest frequency was typically 2 or 3% off, more if soft. Our DFT code gives the force constants, or VASP the forces on displaced atoms, from which our own scripts take them. The scripts impose the crystal's symmetry and the acoustic sum rule, and find the modes."}, "notes": ["Our DFT code calculated the vibrations at Γ by perturbation theory in r²SCANh, for the relaxed crystal."], "values": {"lowest_optical_vibration_at_Γ_in_cm⁻¹": 711, "highest_vibration_at_Γ_without_the_longitudinal_shift_in_cm⁻¹": 711}, "structure": {"cell": {"a": 4.774}, "sites": [["B", "4a", 0, 0, 0], ["As", "4c", 0.25, 0.25, 0.25]], "relaxed_in": "r²SCANh", "starting_structure": "a measured one from the Crystallography Open Database"}, "notes_on_the_results": {"notes": ["Optical vibrations at Γ in cm⁻¹: 711 (×3). Its kinetic energy is 87% B and 13% As. In a polar crystal these are the transverse frequencies.", "Each element's frequency in cm⁻¹, if one of its atoms moved in every primitive cell, all in step, with the other atoms held, as a root mean square over sites and directions: B 664 and As 252. That leaves out the forces between an atom and its own copies, the nearest 3.4 Å away, so an atom that moved alone could be far faster. The root mean square of all the frequencies at Γ, with the three acoustic ones as zero, is 503 cm⁻¹."]}, "run_times": {"this_calculation": ["Our DFT code, r²SCANh DFPT Γ-point phonons with their ground state (2 atoms, 7×7×7 k-mesh): 62 s on 16 vCPUs (Intel Xeon)."]}}